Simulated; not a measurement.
{"formula": "ZnRhF5", "space_group": "C2/c", "property": "point defect", "of": {"defect": "F vacancy", "site": ["F", "4e", 0, 0.1179, 0.25]}, "method": {"name": "DD-RSH-CAM supercell at one k-point, with the atoms held where r²SCAN left them after a search in PBEsol, and corrected for its size", "program": "VASP 6.6.1, with our DFT code for the band gap and the permittivities, and pydefect 0.10.1 for the correction", "known_error": "Seven anion vacancies' levels were 0.2 eV from measured ones on average."}, "notes": ["VASP then ran DD-RSH-CAM on three of the defect's structures and on the perfect cell, with the atoms held. Those are the states that were stable in r²SCAN or might become so, and the hybrid hasn't tested any other charge. The valence-band top is the perfect cell's highest level, moved by r²SCAN's step from its k-point to the true top, and the gap of 6.6 eV is DD-RSH-CAM's by our DFT code. DD-RSH-CAM's share of exact exchange falls from 100% at short range to 31% at long range, which is the inverse of the crystal's electronic permittivity, and is half way between at 0.4 Å. Where a band edge is made of d levels whose shell isn't full, DD-RSH-CAM's gap can be far too wide: by 1 to 3 eV in the monoxides from MnO to NiO (Liu et al., 2020, J. Phys.: Condens. Matter 32, 015502). In our tests it is 0.7 eV too wide in TiO₂, whose shell is empty, and in LiCoO₂, whose cobalt has no moment, it is 6.5 eV where HSE06 gives 4.2.", "The remaining notes are on the crystal's structure and ground state.", "In our tests on compounds of Rh, Ir, Pd, Pt or Au with oxygen or a halogen, the gap in r²SCAN was typically 30 to 50% narrower than HSE06's, which may itself be too wide."], "caution": "Some of these results are doubtful; see the notes after them.", "values": {"host_band_gap_eV": 6.64, "stable_charges": [1, 0, -1], "transition_levels": [{"charges": "+1/0", "above_valence_band_eV": 0.13, "below_conduction_band_eV": 6.51}, {"charges": "0/-1", "above_valence_band_eV": 3.91, "below_conduction_band_eV": 2.73}]}, "structure": {"cell": {"a": 8.333, "b": 6.293, "c": 7.351, "beta": 114.21}, "sites": [["Zn", "4e", 0, 0.4811, 0.25], ["Rh", "4a", 0, 0, 0], ["F", "4e", 0, 0.1179, 0.25], ["F", "8f", -0.035, 0.3059, 0.5337], ["F", "8f", 0.2482, 0.5662, 0.8546]], "relaxed_in": "r²SCAN", "starting_structure": "a calculated one from the Alexandria database"}, "ground_state": {"method": "r²SCAN", "program": "our DFT code", "energy_above_hull_meV_per_atom": 71, "magnetic_order": "none"}, "notes_on_the_results": {"notes": ["Charges from +1 to −1 were calculated, in a supercell of 70 atoms whose images lie 9.7 Å apart. There, at one mean-value k-point, away from Γ, VASP relaxed eight defect structures with PBEsol, and then, with r²SCAN, the best at each charge that the defect held. A relaxation stops, often at its first step in the second functional, once it is predicted to gain under 4 meV more in the first or 8 meV in the second, and that gain is counted. One that runs out of steps may have up to 50 meV left. The size correction (after Kumagai and Oba) uses a static permittivity of 5.1 to 12.5 by axis. Of three sites it is on the one that is lowest at a charge of +1, by 0.16 and 0.17 eV in PBEsol. Its other charges were started only there, and on another site its levels may differ.", "As the Fermi level rises through the gap, the defect's charge goes from +1 to 0, then −1. (+1/0) lies 0.13 eV above the valence-band top and 6.51 eV below the conduction-band bottom. (0/−1) lies 3.91 eV above the valence-band top and 2.73 eV below the conduction-band bottom.", "Counting from the valence-band top, the study from r²SCAN's energies, in HSE06's gap of 3.2 eV, has (+1/0) at 0.81 eV; (0/−1) at 2.05 eV. That puts (+1/0) 2.42 eV and (0/−1) 1.18 eV below HSE06's conduction-band bottom.", "At a charge of +1, its 2 nearest Rh (at first 1.98 Å away) move about 0.5 Å inwards, and its nearest Zn (at first 2.29 Å away) moves about 0.1 Å outwards. At a charge of 0, with one unpaired electron and 72% of the atoms' spin on one Rh, its 2 nearest Rh (at first 1.98 Å away) move about 0.5 Å inwards, and its nearest Zn (at first 2.29 Å away) moves about 0.1 Å outwards. At a charge of −1, its 2 nearest Rh (at first 1.98 Å away) move about 0.45 Å inwards, and its nearest Zn (at first 2.29 Å away) moves by under 0.05 Å on average.", "At a charge of +1, DD-RSH-CAM leaves a force of 3.9 eV/Å, net of any in the perfect cell, on an atom, so that state might gain up to some tenths of an eV by relaxing.", "In the study in r²SCAN, the last hole at a charge of +1 is bound hardly more deeply, if at all, than one that traps itself in the perfect crystal, which gains 0.76 eV with its self-interaction avoided. So it may belong or pass to the host, and that charge may not be stable.", "The remaining notes are on the crystal's structure and ground state.", "The crystal's relaxation moved far from the starting structure."]}, "run_times": {"this_property": ["Our DFT code, r²SCAN DFPT permittivity and Born charges with their ground state (14 atoms, 147 k-points, further k-points of its own for the field's response): 83 s on 16 vCPUs (Intel Xeon).", "Our DFT code, RPA@r²SCAN dielectric matrix at one q-point with its ground state (14 atoms, 4 k-points, 733 empty bands, 150 eV screening cutoff): 16 s on 16 vCPUs (Intel Xeon).", "Our DFT code, DD-RSH-CAM single point (14 atoms, 98 k-points): 47 s on 16 vCPUs (AMD EPYC).", "Our DFT code, DD-RSH-CAM's screened stand-in single point with band energies (14 atoms, 98 k-points, bands at 2 k-points): 2.8 min on 16 vCPUs (Intel Xeon).", "Our DFT code, r²SCAN single point (14 atoms, 63 k-points): 5 s on 4 vCPUs (AMD EPYC).", "Our DFT code, HSE06 single point with band energies (14 atoms, 98 k-points, bands at 2 k-points): 72 s on 16 vCPUs (Intel Xeon).", "Our DFT code, r²SCAN single point with band energies (14 atoms, 128 k-points, bands at 4 k-points): 7 s on 4 vCPUs (AMD EPYC).", "Our DFT code, r²SCAN DFPT Γ-point phonons, permittivity and Born charges with their ground state (14 atoms, 147 k-points, further k-points of its own for the field's response): 86 s on 16 vCPUs (Intel Xeon).", "pydefect, finite-size charge corrections, 10 runs: 2 to 3 s each on 4 vCPUs, summing to 23 s.", "Its runs, timed or not, include those on the perfect crystal, and the semilocal search for the defect's structures."]}}